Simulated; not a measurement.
{"material": "amorphous Ta₅₉Nb₃₆Ba₅ oxide", "family": "optical oxide films and glasses", "design": {"base": "Ta", "second": "Ba", "second_percent": 5, "third": "Nb", "third_percent": 36, "fourth": null, "fourth_percent": 0}, "nominal_atomic_percent": {"Ba": 1.46, "Nb": 10.51, "O": 70.8, "Ta": 17.23}, "method": "One cell of this glass, which learned potentials quenched from the melt and DFT then relaxed. One cell's values scatter about the glass's. Springs kept the hot anions from pairing. So fast a quench leaves more disorder than a real glass has, and the composition may really crystallise or unmix. VASP then calculated the cells in r²SCAN+rVV10 at one k-point, without spin. A cell counts as relaxed if no force is over 0.15 eV/Å. A learned potential proposes how the ions follow a strain or a field, and directions in which it slides are pinned. That can leave one cell's modulus a fifth too high. The moduli are Voigt's averages, an upper bound. Neighbours are counted within 1.32 times the cation's usual distance to its three nearest anions, and their means are over the cations. The mean bond length averages each kind of bond's median. The formation energy is from the elements' crystals and molecules, whose runs had their own cutoff and k-meshes, with no correction. The electrons' responses are plain r²SCAN's. The spectrum is of independent electrons on a finer mesh, with the empty bands raised by HSE06's shift. Tauc's line is fitted where α is 30,000 to 200,000 per cm, and no gap is given where it ends well below the cells' lowest transitions. The index is at 633 nm, from ε∞ in a finite field, with that spectrum's dispersion.", "check_against_measurements": {"summary": "Against measurements on dense films and bulk glasses of oxides and oxynitrides, this method's mean error, and its root-mean-square error in a change, were: density 1% low and 5% (45 cases); Young's modulus 18% low and 21% (29 cases); index 1% high and 3% (34 cases); dielectric constant κ 3% low and 37% (76 cases); Tauc gap 13% low and 23% (31 cases, and 1 with no value). Over amorphous materials of all sorts, they were 1% high and 2% for 50 bond lengths, and 1% high and 13% for 53 coordination numbers. No formation energy or thermal conductivity was compared.", "properties": {"density": {"bar": "met", "least_change_taken_as_resolved": "12%"}, "Young's modulus": {"bar": "missed, with an error in a change of 21% (23% among films), against a bar of 11% and 64% for predicting no change", "least_change_taken_as_resolved": "26%"}, "refractive index": {"bar": "missed, with an error in a change of 4.1% among films, against a bar of 3.5% and 19% for predicting no change", "least_change_taken_as_resolved": "7%"}, "dielectric constant κ": {"bar": "missed, with an error in a change of 37% (45% among films), against a bar of 15% and 90% for predicting no change", "least_change_taken_as_resolved": "57%"}, "Tauc gap": {"bar": "missed, with an error in a change of 23%, against a bar of 9% and 39% for predicting no change", "least_change_taken_as_resolved": "26%"}, "mean bond length": {"bar": "missed, with an error in a change of 2.7% among films, against a bar of 2% and 22% for predicting no change", "least_change_taken_as_resolved": "4%"}, "mean coordination number": {"bar": "missed, with an error in a change of 13% (15% among films), against a bar of 10% and 69% for predicting no change", "least_change_taken_as_resolved": "17%"}}}, "atoms_in_the_cell": {"Ba": 1, "Nb": 11, "O": 71, "Ta": 17}, "density_g_per_cm3": 6.562, "youngs_modulus_gpa": 98.966, "mean_coordination": 5.931, "mean_bond_length_angstrom": 2.044, "formation_energy_ev_per_atom": -2.982, "static_dielectric_constant": 26.092, "refractive_index": 2.172, "tauc_gap_ev": 4.394, "bulk_modulus_gpa": 72.557, "shear_modulus_gpa": 38.881, "electronic_dielectric_constant": 4.497, "hse06_gap_between_levels_at_gamma_ev": 4.07, "failures": [], "structure_from_the_learned_potential": {"cubic_cell_side_angstrom": 11.082, "positions_angstrom": {"Ba": [[7.498, 8.132, 0.096]], "Nb": [[10.611, 3.77, 10.06], [3.95, 10.281, 5.23], [8.124, 5.393, 8.169], [0.15, 7.177, 9.161], [6.765, 4.564, 2.924], [6.888, 10.051, 6.892], [3.288, 7.481, 9.989], [3.961, 1.998, 2.881], [4.555, 4.283, 0.054], [3.05, 2.909, 7.593], [7.905, 1.793, 0.914]], "O": [[3.254, 3.193, 9.619], [9.92, 0.295, 4.425], [6.819, 8.287, 6.388], [4.88, 8.063, 9.294], [0.484, 8.893, 8.272], [0.091, 4.548, 5.704], [7.763, 3.647, 4.221], [1.119, 0.094, 10.079], [7.48, 1.011, 3.963], [10.917, 9.007, 3.293], [2.113, 2.503, 5.98], [10.921, 2.454, 4.042], [8.108, 9.252, 3.636], [9.437, 0.091, 9.443], [6.704, 2.921, 1.679], [2.475, 7.096, 8.213], [8.229, 5.29, 2.119], [7.293, 1.786, 10.263], [2.337, 1.241, 8.458], [1.982, 9.43, 1.663], [0.557, 5.214, 9.544], [5.768, 9.066, 2.277], [5.437, 5.161, 1.403], [0.644, 4.395, 2.923], [3.505, 5.7, 10.449], [7.084, 6.456, 9.062], [2.114, 2.438, 3.023], [10.483, 4.248, 0.933], [3.604, 9.545, 3.581], [1.247, 6.998, 5.892], [7.676, 5.861, 6.327], [2.548, 4.661, 7.51], [5.949, 10.259, 4.936], [5.808, 3.825, 9.931], [9.668, 7.496, 9.817], [2.68, 5.094, 4.936], [4.849, 2.646, 7.308], [4.88, 5.521, 6.74], [3.789, 0.909, 4.638], [10.418, 2.487, 8.651], [6.821, 9.733, 8.762], [4.825, 1.001, 9.449], [4.903, 3.341, 3.524], [9.862, 6.158, 4.067], [0.909, 6.712, 2.154], [10.021, 6.126, 7.631], [4.934, 10.446, 7.169], [9.942, 8.244, 5.874], [8.69, 10.482, 6.465], [10.239, 9.554, 0.515], [7.35, 3.678, 7.928], [3.166, 0.32, 0.743], [4.2, 7.693, 5.762], [9.232, 2.442, 2.399], [9.767, 2.0, 0.133], [5.248, 10.048, 0.016], [1.197, 2.575, 0.128], [2.382, 10.075, 6.378], [3.77, 8.097, 0.659], [0.04, 0.268, 7.235], [5.081, 0.427, 2.434], [0.203, 0.712, 1.686], [9.189, 2.253, 6.268], [1.257, 7.75, 10.651], [9.759, 7.264, 1.348], [6.095, 6.051, 4.01], [3.847, 2.707, 0.931], [3.037, 9.751, 9.169], [7.742, 0.011, 1.462], [9.017, 4.575, 9.784], [7.318, 1.027, 7.727]], "Ta": [[3.018, 6.316, 6.477], [9.481, 1.014, 7.726], [6.688, 10.495, 3.099], [1.541, 10.41, 8.003], [0.455, 8.423, 1.557], [4.961, 10.135, 9.266], [6.255, 2.302, 8.655], [10.274, 5.736, 2.26], [9.678, 9.576, 4.553], [3.951, 9.757, 1.575], [8.978, 2.07, 4.412], [1.387, 3.73, 4.659], [0.089, 2.585, 2.015], [2.661, 1.565, 10.49], [10.604, 0.168, 10.996], [10.577, 6.434, 5.816], [6.002, 6.629, 5.775]]}}, "structure_relaxed_by_dft": {"cubic_cell_side_angstrom": 11.077, "positions_angstrom": {"Ba": [[7.371, 7.957, 0.17]], "Nb": [[10.639, 3.76, 10.041], [3.962, 10.275, 5.246], [8.118, 5.372, 8.183], [0.118, 7.191, 9.158], [6.76, 4.576, 2.902], [6.903, 10.045, 6.883], [3.265, 7.486, 9.997], [3.969, 2.0, 2.891], [4.541, 4.287, 0.055], [3.057, 2.914, 7.585], [7.907, 1.807, 0.917]], "O": [[3.23, 3.191, 9.595], [9.881, 0.304, 4.402], [6.845, 8.274, 6.394], [4.87, 8.065, 9.287], [0.459, 8.911, 8.297], [0.066, 4.533, 5.714], [7.76, 3.677, 4.197], [1.137, 0.109, 10.065], [7.468, 1.038, 3.949], [10.95, 9.003, 3.294], [2.098, 2.492, 5.987], [10.912, 2.438, 4.042], [8.137, 9.262, 3.637], [9.434, 0.116, 9.433], [6.68, 2.925, 1.671], [2.467, 7.114, 8.202], [8.205, 5.312, 2.059], [7.303, 1.802, 10.254], [2.363, 1.225, 8.428], [2.012, 9.415, 1.659], [0.558, 5.229, 9.541], [5.793, 9.054, 2.283], [5.452, 5.204, 1.357], [0.598, 4.394, 2.947], [3.483, 5.693, 10.437], [7.033, 6.407, 9.066], [2.123, 2.46, 3.033], [10.498, 4.255, 0.919], [3.643, 9.54, 3.588], [1.209, 6.975, 5.904], [7.695, 5.845, 6.331], [2.55, 4.674, 7.503], [5.964, 10.257, 4.947], [5.774, 3.806, 9.908], [9.635, 7.481, 9.839], [2.655, 5.098, 4.929], [4.857, 2.643, 7.295], [4.873, 5.526, 6.75], [3.806, 0.91, 4.649], [10.434, 2.494, 8.631], [6.823, 9.708, 8.756], [4.806, 1.0, 9.469], [4.895, 3.361, 3.514], [9.836, 6.16, 4.05], [0.912, 6.687, 2.106], [10.003, 6.119, 7.656], [4.94, 10.448, 7.18], [9.932, 8.231, 5.89], [8.715, 10.475, 6.471], [10.26, 9.56, 0.498], [7.372, 3.643, 7.925], [3.185, 0.313, 0.735], [4.215, 7.699, 5.766], [9.218, 2.469, 2.387], [9.773, 2.014, 0.131], [5.258, 10.03, 0.026], [1.196, 2.567, 0.117], [2.389, 10.064, 6.384], [3.804, 8.073, 0.654], [0.048, 0.275, 7.214], [5.088, 0.426, 2.434], [0.2, 0.717, 1.691], [9.165, 2.268, 6.27], [1.249, 7.758, 10.647], [9.739, 7.308, 1.375], [6.102, 6.045, 4.01], [3.84, 2.711, 0.932], [3.034, 9.742, 9.179], [7.741, 0.024, 1.457], [9.021, 4.557, 9.786], [7.321, 0.997, 7.727]], "Ta": [[3.001, 6.326, 6.484], [9.47, 1.012, 7.712], [6.708, 10.498, 3.105], [1.541, 10.416, 8.009], [0.459, 8.42, 1.544], [4.971, 10.11, 9.26], [6.252, 2.293, 8.655], [10.259, 5.743, 2.245], [9.71, 9.573, 4.564], [3.969, 9.747, 1.581], [8.981, 2.091, 4.407], [1.381, 3.718, 4.673], [0.086, 2.601, 2.003], [2.68, 1.542, 10.466], [10.608, 0.183, 10.985], [10.528, 6.407, 5.82], [6.006, 6.625, 5.782]]}}, "run_times": ["melt and quench on the learned potential PET-MAD-S 1.6 (with VASP's single points, to correct its pressure), 6 runs (100 to 102 atoms): 6,386 to 9,798 s each on 4 vCPUs (AMD EPYC, Intel Xeon).", "r²SCAN+rVV10 relaxation in VASP, 6 runs (100 to 102 atoms): 837 to 1,450 s each on 16 vCPUs (AMD EPYC).", "r²SCAN response to a field in VASP, 4 runs (100 to 102 atoms): 2,806 to 4,291 s each on 16 vCPUs (AMD EPYC).", "r²SCAN+rVV10 force constants in VASP, 4 runs (100 to 102 atoms): 573 to 1,289 s each on 16 vCPUs (AMD EPYC, Intel Xeon).", "r²SCAN+rVV10 elastic constants in VASP, 6 runs (100 to 102 atoms): 946 to 1,542 s each on 16 vCPUs (AMD EPYC, Intel Xeon).", "HSE06 levels in VASP, 4 runs (100 to 102 atoms): 459 to 495 s each on 16 vCPUs (AMD EPYC).", "r²SCAN optical spectrum in VASP, 4 runs (100 to 102 atoms): 801 to 1,550 s each on 16 vCPUs (AMD EPYC, Intel Xeon)."]}